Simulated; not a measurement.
{"property": "the formation energy and dipole of a step, from a vicinal face", "crystal": "TiN, in the rock salt structure", "terrace": "N-ended (111)", "step": "the open step along [11-2]", "vicinal_face": "(153)", "PBEsol_sizes_ang": {"terraces' width": 4.47, "step's period": 5.16, "step's height": 2.43}, "series": ["The open step along [11-2] on N-ended TiN(111), by the terraces' width", "The open step along [11-2] between N-ended (111) terraces, on the (153) faces of rock salt crystals, by the crystal"], "method": "Plane-wave PAW DFT in VASP 6.6.1, in r²SCAN+rVV10, PBEsol, RPBE and LDA, with the datasets N and Ti_pv (made for PBE), a cutoff of 500 eV and 0.3 eV of first-order Methfessel–Paxton smearing, from which the energies are extrapolated to none. In rVV10, b is 11.95. PBEsol relaxed the atoms, keeping their symmetry, until no force passed 0.009 eV/Å, with rough real-space projectors and 32 k-points in the whole zone. Each method's energy is a single point on that structure, stretched to the method's own bulk lattice, on 153 k-points in PBEsol and as dense a mesh in the others. Each slab's energy includes a small correction for the truncation of its Ewald sum. The runs have no spin. There is no spin–orbit, zero-point or thermal term. No reconstruction was tried, though some real faces and edges have one.", "definitions": "A vicinal face is a regular staircase of terraces and steps, each one layer high. The step's energy is the face's energy less that of its terraces, for each period or length of step, so it includes the steps' interaction at this spacing. The terraces' part is read from a straight line through the energies of relaxed flat slabs of 3 to 11 layers, whose single points have 1369 k-points, at as many Ti atoms for the area projected on the terrace. That fit, and the mean that gives the terrace's work function, weight the thicker slabs more. The edge can end at different rows of atoms, and 2 such endings are given, from the lowest in PBEsol up. Each is the one that lacks fewest neighbours for its composition, of those in which each of the layer's planes ends in a whole row. Compositions that are off by 1.5 atoms or more in each period weren't tried, nor edges with a singly bonded atom. No edge with partly filled rows or swapped atoms was tried. An edge with more or less N has an energy that depends on the chemical potentials. It's given midway between the limits that the pure elements set at 0 K (with N as N₂ gas), and at each limit, though other compounds may narrow that range. This terrace's planes have each element in turn, and a layer is one of each. Its surface energy is given at the midway potentials too, where its other ending may be the lower. The dipole is the fall in the work function from the flat terrace's, times the face's area for each period of step and the vacuum's permittivity, and is positive with its positive end outward. Each slab was cut from the bulk crystal with a centre of inversion, so that its two faces are alike, and no atom is held. Lengths are in Å, and atoms are listed from the outermost in. Neighbours are those within 2.53 Å as cut. An atom's move and the mean change in its distances to them are from the slab as cut. Its d centre is the mean energy of its filled d states, relative to the Fermi level.", "known_errors": "This method missed our check against 13 measured step energies, some of which are free energies at high temperature. r²SCAN+rVV10's median error was 17% (PBEsol 11%, LDA 14%, RPBE 41%), within our mark of 20%, but only 61% of clearly different pairs came in the right order, where we asked for 80%. Its eight values on Cu, Ag, Pt and Pb were all within 20%, and two on TiN(100) within 31%. On Nb(110) it was five times the measured value, whose surface probably held oxygen. Its dipoles were 28% under the measured one on Cu(111), and 76% under on Pt(111). In PBEsol tests, steps' energies on Cu(111), Cu(100), Ru(0001), Mo(110) and Ir(111) stayed within ±1.5% in slabs 16 to 24 Å thick. Al's were up to 17% higher at 18 Å than at 24 Å with a denser k-mesh and wider smearing, and their dipoles were up to 3.5 times as large, or of the other sign. From 24 to 36 Å, four of Al's then stayed within ±3%, though their dipoles still moved by 10 to 28%. One on Ir(110) varied by ±9% from 18 to 30 Å, one on Pb(100) by ±10% from 18 to 24 Å, and one on Pb(111) by ±13% from 18 to 36 Å. On wide terraces of Cu and Ag, a k-mesh 1.7 times as dense each way moved them by 1 to 3%. Relaxing in each method moved those on Cu, Ru, Mo and TiN(100) by at most 0.5%. None of 13 steps found a lower structure when shaken in a cell twice as long.", "endings": [{"ending": "the first, in which the atom with fewest neighbours is N, with 3, and each period has 1 fewer N atom than the crystal and its terraces would have", "step_energy_meV_per_period": {"r²SCAN+rVV10": -502, "PBEsol": -1145, "RPBE": -991, "LDA": -1193}, "step_energy_meV_per_ang": {"r²SCAN+rVV10": -96.8, "PBEsol": -222.0, "RPBE": -189.1, "LDA": -233.0}, "agreement": "The methods agree on its sign, and their range is 72% of their mean.", "step_energy_at_the_Ti-rich_limit_meV_per_period": {"r²SCAN+rVV10": -2548, "PBEsol": -3089, "RPBE": -2526, "LDA": -3371}, "step_energy_at_the_N-rich_limit_meV_per_period": {"r²SCAN+rVV10": 1543, "PBEsol": 798, "RPBE": 543, "LDA": 985}, "changes_in_PBEsol's_energy_per_period_in_numerical_checks": {"a slab about 13 Å thick in place of 18": "-31 meV (3%)", "a k-mesh about 1.25 times as coarse each way": "+0 meV (0%)", "the two flat slabs of the nearest thicknesses in place of the line through all": "+0 meV (0%)"}, "trial_with_spin": "In r²SCAN+rVV10, on the relaxation's k-mesh and begun with 1 μB on each transition-metal atom, the thinner slab kept no moment over 0.05 μB.", "vicinal_face's_surface_energy_J_per_m2": {"r²SCAN+rVV10": 2.808, "PBEsol": 2.681, "RPBE": 1.999, "LDA": 2.956}, "vicinal_face's_work_function_eV": {"r²SCAN+rVV10": 3.81, "PBEsol": 3.84, "RPBE": 3.65, "LDA": 4.13}, "step_dipole_debye_per_period": {"r²SCAN+rVV10": 2.382, "PBEsol": 2.224, "RPBE": 2.279, "LDA": 2.179}, "change_in_PBEsol's_dipole_on_the_thinner_slab": "+0.008 debye (0%)", "in_PBEsol": {"missing_neighbours_per_period_beyond_the_terraces'": 0.0, "fall_in_the_step's_energy_by_relaxation_meV_per_period": -2360, "slab": {"face": "(153)", "atoms": {"N": 23, "Ti": 22}, "thickness_in_the_terrace's_layers": 7.3, "cell_ang": [[5.157, 0.0, 0.0], [0.86, 5.085, 0.0], [0.0, 0.0, 27.7]], "upper_face's_atoms_that_lack_neighbours": ["N at 0.46 1.90 21.55; 3 neighbours; moved by +0.03 +0.23 -0.13; bonds -7.9%", "Ti at 4.84 3.63 21.11; 4 neighbours; moved by +0.12 +0.07 -0.21; bonds -6.9%; d centre -3.58 eV", "N at 3.06 0.35 20.91; 4 neighbours; moved by +0.05 -0.02 -0.06; bonds -3.3%", "Ti at 2.08 2.09 20.57; 5 neighbours; moved by -0.06 -0.16 -0.05; bonds -2.0%; d centre -3.50 eV", "N at 1.27 4.14 20.22; 5 neighbours; moved by -0.02 +0.00 -0.03; bonds -1.2%"]}}}, {"ending": "the second, in which the atom with fewest neighbours is N, with 2, and each period has no excess of either element", "step_energy_meV_per_period": {"r²SCAN+rVV10": 1061, "PBEsol": 918, "RPBE": 749, "LDA": 988}, "step_energy_meV_per_ang": {"r²SCAN+rVV10": 204.6, "PBEsol": 177.9, "RPBE": 142.9, "LDA": 193.0}, "agreement": "The methods agree on its sign, and their range is 34% of their mean.", "changes_in_PBEsol's_energy_per_period_in_numerical_checks": {"a slab about 13 Å thick in place of 18": "-18 meV (2%)", "a k-mesh about 1.25 times as coarse each way": "-2 meV (0%)", "the two flat slabs of the nearest thicknesses in place of the line through all": "-6 meV (1%)"}, "trial_with_spin": "In r²SCAN+rVV10, on the relaxation's k-mesh and begun with 1 μB on each transition-metal atom, the thinner slab kept no moment over 0.05 μB.", "vicinal_face's_surface_energy_J_per_m2": {"r²SCAN+rVV10": 3.753, "PBEsol": 3.941, "RPBE": 3.028, "LDA": 4.308}, "vicinal_face's_work_function_eV": {"r²SCAN+rVV10": 5.99, "PBEsol": 5.91, "RPBE": 5.71, "LDA": 6.2}, "step_dipole_debye_per_period": {"r²SCAN+rVV10": 0.849, "PBEsol": 0.781, "RPBE": 0.797, "LDA": 0.764}, "change_in_PBEsol's_dipole_on_the_thinner_slab": "+0.001 debye (0%)", "in_PBEsol": {"missing_neighbours_per_period_beyond_the_terraces'": 2.0, "fall_in_the_step's_energy_by_relaxation_meV_per_period": -690, "slab": {"face": "(153)", "atoms": {"N": 24, "Ti": 21}, "thickness_in_the_terrace's_layers": 7.0, "cell_ang": [[5.157, 0.0, 0.0], [0.86, 5.085, 0.0], [0.0, 0.0, 28.4]], "upper_face's_atoms_that_lack_neighbours": ["N at 1.82 2.42 22.24; 2 neighbours; moved by +0.10 +0.09 -0.15; bonds -14.9%", "N at 4.29 1.23 21.53; 3 neighbours; moved by -0.01 +0.21 -0.15; bonds -9.3%", "Ti at 3.32 2.92 21.42; 5 neighbours; moved by -0.11 +0.01 +0.10; bonds -2.4%; d centre -3.19 eV", "N at 2.67 4.82 20.81; 4 neighbours; moved by +0.09 +0.03 -0.15; bonds -3.9%", "N at 5.18 3.52 20.14; 5 neighbours; moved by +0.02 +0.04 -0.11; bonds +0.8%"]}}}], "terrace's_surface_energy_J_per_m2": {"r²SCAN+rVV10": 3.543, "PBEsol": 3.849, "RPBE": 2.943, "LDA": 4.207}, "terrace's_work_function_eV": {"r²SCAN+rVV10": 7.19, "PBEsol": 7.03, "RPBE": 6.82, "LDA": 7.31}, "crystal's_formation_energy_eV_per_formula_unit": {"r²SCAN+rVV10": -4.09, "PBEsol": -3.89, "RPBE": -3.07, "LDA": -4.36}, "bulk_lattices_ang": {"r²SCAN+rVV10": {"a": 4.235}, "PBEsol": {"a": 4.211}, "RPBE": {"a": 4.28}, "LDA": {"a": 4.181}}, "doubts": ["Some of these results are doubtful; see the notes after them."], "notes_on_the_results": {"doubts": ["Of the second ending: The single points leave forces of up to 0.44 eV/Å in r²SCAN+rVV10 and 0.53 eV/Å in RPBE, so relaxing further in those methods would change the energy more than usual. A distance between neighbours changes by 15% as the (153) slab relaxes, so its energy may include a rearrangement that the flat slabs can't make.", "The energy is negative in r²SCAN+rVV10, PBEsol, RPBE and LDA, by which the unreconstructed terrace may be unstable against forming steps."]}, "run_times": ["r²SCAN+rVV10 fit of a bulk lattice, in VASP, 2 runs (2 atoms): 189 to 1,588 s each on 16 vCPUs (AMD EPYC).", "PBEsol fit of a bulk lattice, in VASP, 2 runs (2 atoms): 48 to 453 s each on 16 vCPUs (AMD EPYC).", "RPBE fit of a bulk lattice, in VASP, 2 runs (2 atoms): 60 to 341 s each on 16 vCPUs (AMD EPYC).", "LDA fit of a bulk lattice, in VASP, 2 runs (2 atoms): 68 to 409 s each on 16 vCPUs (AMD EPYC).", "PBEsol relaxation of a slab, in VASP, 4 runs (33 to 45 atoms): 550 to 1,412 s each on 32 vCPUs (AMD EPYC, Intel Xeon).", "r²SCAN+rVV10 single point of a slab, in VASP, 4 runs (33 to 45 atoms): 476 to 6,060 s each on 32 vCPUs (AMD EPYC).", "PBEsol relaxation of a slab, in VASP, 9 runs (7 to 23 atoms): 176 to 2,213 s each on 16 vCPUs (AMD EPYC, Intel Xeon).", "r²SCAN+rVV10 single point of a slab, in VASP, 10 runs (7 to 23 atoms): 245 to 2,651 s each on 16 vCPUs (AMD EPYC).", "r²SCAN+rVV10 fit of a bond length, in VASP (2 atoms): 509 s on 16 vCPUs (AMD EPYC).", "PBEsol single point of a slab, in VASP, 6 runs (33 to 45 atoms): 1,256 to 2,682 s each on 32 vCPUs (AMD EPYC, Intel Xeon).", "PBEsol single point of a slab, in VASP, 10 runs (7 to 23 atoms): 128 to 1,113 s each on 16 vCPUs (AMD EPYC, Intel Xeon).", "PBEsol fit of a bond length, in VASP (2 atoms): 61 s on 16 vCPUs (AMD EPYC).", "RPBE single point of a slab, in VASP, 2 runs (45 atoms): 2,319 to 2,509 s each on 32 vCPUs (AMD EPYC, Intel Xeon).", "RPBE single point of a slab, in VASP, 13 runs (7 to 23 atoms): 121 to 1,559 s each on 16 vCPUs (AMD EPYC, Intel Xeon).", "RPBE fit of a bond length, in VASP (2 atoms): 78 s on 16 vCPUs (AMD EPYC).", "LDA single point of a slab, in VASP, 2 runs (45 atoms): 2,215 to 2,958 s each on 32 vCPUs (AMD EPYC).", "LDA single point of a slab, in VASP, 10 runs (7 to 23 atoms): 123 to 1,494 s each on 16 vCPUs (AMD EPYC).", "LDA fit of a bond length, in VASP (2 atoms): 56 s on 16 vCPUs (AMD EPYC)."]}